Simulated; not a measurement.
{"formula": "RuO4", "space_group": "C2/c", "property": "effective masses", "method": {"name": "r²SCAN+rVV10 without spin–orbit coupling or phonons, as the bare bands' conductivity masses, averaged over each edge's carriers at 300 K", "program": "The DFT code and BoltzTraP2 26.3.1"}, "notes": ["A carrier's mass is the harmonic mean over directions.", "The distance to the next band is the least at one k-point, among the states within 0.1 eV of the edge.", "Coordinates of k are in the reciprocal axes of the conventional cell.", "The remaining notes are on the crystal's structure and ground state.", "In a crystal of molecules, the gap in r²SCAN+rVV10 was typically 35 to 45% narrower than by G₀W₀ in our tests."], "caution": "Some of these results are doubtful; see the notes after them.", "values": {"electron_mass_mₑ": 2.6, "electron_masses_by_direction_mₑ": {"along b": 2.0, "at 22° from c": 2.5, "at 22° from the normal to the bc plane": 3.9}, "electron_density_of_states_mass_mₑ": 2.8, "effective_density_of_conduction_states_at_300_K_per_cm3": 1.2e+20, "conduction_bottom_at": "zone-boundary point k = (1, 0, 0)", "distance_to_the_next_conduction_band_eV": 0.02, "hole_mass_mₑ": 5.2, "hole_masses_by_direction_mₑ": {"along b": 4.3, "at 12° from the normal to the ab plane": 5.0, "at 12° from a": 7.0}, "hole_density_of_states_mass_mₑ": 11, "effective_density_of_valence_states_at_300_K_per_cm3": 9.2e+20, "valence_top_at": "zone-boundary point k = (0.5, 0.5, −0.5)", "distance_to_the_next_valence_band_eV": 0.0}, "structure": {"cell": {"a": 9.106, "b": 4.285, "c": 8.239, "beta": 116.62}, "sites": [["Ru", "4e", 0, 0.2444, 0.25], ["O", "8f", 0.1188, 0.0171, 0.4272], ["O", "8f", 0.1197, 0.4715, 0.1918]], "relaxed_in": "r²SCAN+rVV10", "starting_structure": "a calculated one from the Materials Project"}, "ground_state": {"method": "r²SCAN+rVV10", "program": "dft", "energy_above_hull_meV_per_atom": 89, "magnetic_order": "none"}, "notes_on_the_results": {"notes": ["HSE06 puts the valence top near k = (0.45, 0, 0.12), so the holes' masses may differ from these."], "on_the_method": {"known_error": "We have no test on crystals of molecules or on bands as narrow as its holes', whose masses depend strongly on the functional, and whose real carriers often hop as small polarons."}}, "run_times": {"this_property": ["r²SCAN+rVV10 single point with band energies, 5 runs (10 atoms, 64 k-points): from 7 s (bands at 146 k-points) to 19 s (bands at 320 k-points) on 16 vCPUs, summing to 58 s.", "r²SCAN+rVV10 single point with band energies (10 atoms, 64 k-points, bands at 1 k-point): 10 s on 4 vCPUs (Intel Xeon).", "BoltzTraP2, band interpolation and Boltzmann transport (10 atoms, 11 bands, 522 irreducible k-points): 15 s on 4 vCPUs (Intel Xeon).", "Together these used 17 vCPU-minutes."]}}